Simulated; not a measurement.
{"formula": "Pd5Si", "space_group": "C2/m", "property": "electric field gradients and quadrupole couplings", "method": {"name": "r²SCAN", "program": "our DFT code", "known_error": "In our tests on 74 crystals, 83 quadrupole couplings of various elements lay typically 10% from the measured ones, and within 25% four times in five, though small ones can be far off."}, "notes": ["The gradients are for atoms at rest. Vzz is the tensor's principal value of largest size. A coupling is the size of eQVzz/h, for the isotope's tabulated quadrupole moment Q (Stone, IAEA, INDC(NDS)-0833, 2021). A site's number counts its element's sites in the structure's order."], "caution": "Some of these results are doubtful; see the notes after them.", "values": {"sites": {"Pd1": {"Vzz_1e21_V_per_m2": 4.62, "asymmetry": 0.01, "Vzz_axis": "along c (towards a neighbouring Si)", "isotope": "105Pd", "quadrupole_coupling_size_MHz": 73.8, "highest_NQR_line_MHz": 22.1}, "Pd2": {"Vzz_1e21_V_per_m2": -3.21, "asymmetry": 0.66, "Vzz_axis": "towards a neighbouring Pd", "isotope": "105Pd", "quadrupole_coupling_size_MHz": 51.2, "highest_NQR_line_MHz": 14.3}, "Pd3": {"Vzz_1e21_V_per_m2": 4.75, "asymmetry": 0.4, "Vzz_axis": "towards a neighbouring Si", "isotope": "105Pd", "quadrupole_coupling_size_MHz": 75.8, "highest_NQR_line_MHz": 22.1}, "Si": {"Vzz_1e21_V_per_m2": -3.39, "asymmetry": 0.69}}}, "structure": {"cell": {"a": 8.913, "b": 4.209, "c": 5.367, "beta": 119.7}, "sites": [["Pd", "2a", 0, 0, 0], ["Pd", "4i", 0.3658, 0, 0.2174], ["Pd", "4i", 0.2986, 0, 0.6733], ["Si", "2c", 0, 0, 0.5]], "relaxed_in": "r²SCAN", "starting_structure": "a guess, made by putting other elements into a known structure and scaling its cell"}, "ground_state": {"method": "r²SCAN", "program": "our DFT code", "energy_above_hull_meV_per_atom": 64, "magnetic_order": "none"}, "notes_on_the_results": {"notes": ["By Löwdin's projections, Pd1's d orbitals hold 9.37 electrons, and dxy + dx²−y² − (dxz + dyz)/2 − dz² is +0.07, with z along the axis of Vzz; Pd2's d orbitals hold 9.33 electrons, and dxy + dx²−y² − (dxz + dyz)/2 − dz² is −0.07, with z along the axis of Vzz; Pd3's d orbitals hold 9.34 electrons, and dxy + dx²−y² − (dxz + dyz)/2 − dz² is +0.10, with z along the axis of Vzz. These counts move charge from anions to cations, so they compare only between sites with like neighbours, and to about 0.03 electron. A positive imbalance makes Vzz more positive, but uneven p orbitals, which aren't counted, often outweigh it.", "The gradient at Pd1, Pd2 and Pd3 is what is left of large parts that cancel. In our repeats of gradients over 0.3 × 10²¹ V/m² that passed our other checks, our DFT code's and VASP's sizes differed by over a quarter at 3 of 36 sites of Pd and 12 of 55 of Pt.", "At Si, a coarser mesh of k-points may change the gradient by up to a quarter, or by 0.04 × 10²¹ V/m² where it is small.", "The remaining notes are on the crystal's structure and ground state.", "Another structure of this formula, one built by analogy with a form of Pd₅Ge, in space group C2/m too but with its atoms arranged differently, lies 54 meV per atom below the crystal."]}, "run_times": {"this_property": ["Our DFT code, r²SCAN single point with electric field gradients, 2 runs (6 atoms): 15 s (2,160 k-points) and 25 s (4,608 k-points) on 16 vCPUs (AMD EPYC).", "Our DFT code, r²SCAN single point (6 atoms, 1,080 k-points): 39 s on 4 vCPUs (AMD EPYC).", "Together these used 13 vCPU-minutes."]}}